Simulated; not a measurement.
{"formula": "Li12UN6", "space_group": "R-3", "property": "relaxed structure and formation energy", "method": {"name": "r²SCAN", "program": "dft", "known_error": "On compounds of Pa to Cm in our tests, with or without rVV10, it missed over 50 measured formation enthalpies by 0.07 to 0.08 eV per atom and 147 volumes by 2.2% on average. Its competing phases and elements may have used any of our builds. Put on one zero, their energies agreed within 0.13 meV per atom in nine of ten, but about one magnetic run in fifty ended in another state."}, "notes": ["A learned potential took the relaxation's first steps, and DFT finished it. No distortion of lower symmetry was looked for, except any that an order of spins or orbitals brings, so the crystal may be unstable against one.", "The values with spin–orbit coupling rest on a further run, with no atom moved. All the others leave it out. With Pa to Cm we haven't tested the coupling's effect on the formation energy against measurement, and it can differ much between functionals and between programs.", "The hull is built from a list of measured and predicted phases of these elements, in the same method. Most of those were relaxed by a learned potential and then loosely by DFT, which in a few left the potential's cell as it was.", "In our tests the cohesive energies of Th to Cm missed by up to 1 eV per atom.", "A label such as Li1 counts that element's sites, in the structure's order.", "The formation energy is relative to bcc Li, α-U and N₂ molecules.", "Our list of phases has no other structure of this formula, so none was compared.", "In our tests against measurement, r²SCAN bound U₂N₃ too strongly, by 0.12 to 0.15 eV per atom, though it had UN's formation energy right.", "Uranium has no stable isotope, so this crystal is radioactive.", "The gap in r²SCAN is typically 20 to 30% too narrow, by our tests.", "With spin–orbit coupling a gap in r²SCAN is usually too narrow, so it needn't be nearer the real one than the gap without."], "values": {"formation_energy_eV_per_atom": -0.75, "energy_above_hull_meV_per_atom": 0, "cohesive_energy_eV_per_atom": 3.55, "band_gap_eV": 1.66, "gap_is_direct": false, "least_direct_gap_eV": 1.87, "density_g_per_cm3": 3.36, "volume_Å3_per_atom": 10.56, "magnetic_order": "none", "formation_energy_with_spin_orbit_eV_per_atom": -0.762, "band_gap_with_spin_orbit_eV": 1.53, "least_direct_gap_with_spin_orbit_eV": 1.72, "dimensions_of_bonding": 3, "is_polar": false, "nearest_neighbours_Å": {"Li–N": 2.01, "U–N": 2.23}, "neighbours": {"Li1": "3 N (1 at 2.02, 1 at 2.04 and 1 at 2.08 Å) [LiN₃, with angles of 102, 115 and 116°]", "Li2": "3 N (1 at 2.01, 1 at 2.03 and 1 at 2.07 Å) [LiN₃, flat, with angles of 101, 111 and 148°]", "U": "6 N at 2.23 Å [UN₆ octahedron]", "N": "6 Li at 2.01 to 2.08 Å and 1 U at 2.23 Å"}, "shortest_distances_of_other_pairs_Å": {"Li–Li": 2.18, "Li–U": 2.85}, "lowest_mixture_of_other_formulas": [{"formula": "Li3N", "space_group": "P6/mmm", "share_of_atoms": 0.632, "formation_energy_eV_per_atom": -0.446, "structure_is_from": "the Materials Project"}, {"formula": "Li3UN3", "space_group": "Pm-3m", "share_of_atoms": 0.368, "formation_energy_eV_per_atom": -1.157, "structure_is_from": "OQMD"}], "energy_above_that_mixture_meV_per_atom": -42}, "structure": {"cell": {"a": 11.184, "c": 5.555}, "sites": [["Li", "18f", 0.0344, 0.1781, 0.3926], ["Li", "18f", 0.0437, 0.5786, 0.6564], ["U", "3a", 0, 0, 0], ["N", "18f", 0.033, 0.1765, 0.7673]], "relaxed_in": "r²SCAN", "before_relaxation": {"source": "a guess, made by putting other elements into another crystal's structure, and relaxing or resizing it with learned potentials", "space_group": "R-3", "cell": {"a": 11.224, "c": 5.585}, "sites": [["Li", "18f", 0.0346, 0.1779, 0.3923], ["Li", "18f", 0.0445, 0.5791, 0.6555], ["U", "3a", 0, 0, 0], ["N", "18f", 0.0335, 0.1766, 0.7685]]}}, "notes_on_the_results": {"notes": ["Through its 3 N, Li1 shares edges with 2 Li and 1 U, and corners with 11 Li (Li–N–Li 75 to 167°) and 1 U. Through its 3 N, Li2 shares edges with 1 Li and 1 U, and corners with 13 Li (Li–N–Li 75 to 167°) and 1 U. Through its 6 N, U shares edges with 12 Li, and corners with 12 Li.", "The relaxed crystal is itself among the listed phases, one built by analogy with a form of Li₁₂NpN₆.", "No moments survive from a start with parallel spins.", "The band gap is indirect, from a point near k = (0, 1, 0.05) to a point near k = (0, 0, 0.52). The least direct gap lies at the zone-boundary point k = (0.5, 0, 0.5). Here k is in the reciprocal axes of the conventional cell."]}, "run_times": {"relaxation_and_ground_state": ["The learned potential PET-OMat, first guess at the structure, which DFT may not use (19 atoms): 16 s on 4 vCPUs (AMD EPYC).", "r²SCAN single point, 2 runs (19 atoms): 9 s (32 k-points) and 14 s (54 k-points, spin-polarised) on 4 vCPUs (Intel Xeon).", "r²SCAN single point (19 atoms, 224 k-points): 9 s on 16 vCPUs (Intel Xeon).", "r²SCAN relaxation (19 atoms, 54 k-points, 5 steps): 12 s on 16 vCPUs (AMD EPYC).", "r²SCAN single point with band energies (19 atoms, 54 k-points, bands at 64 k-points): 5 s on 16 vCPUs (AMD EPYC).", "r²SCAN single point with band energies, 2 runs (19 atoms, 54 k-points): 9 s (bands at 21 k-points) and 10 s (bands at 15 k-points) on 4 vCPUs (Intel Xeon).", "r²SCAN+SOC single point with band energies, 2 runs (19 atoms, 32 k-points): 5 s (bands at 11 k-points) and 13 s (with a search for the band edges over many further k-points) on 16 vCPUs.", "Together these used 16 vCPU-minutes."]}}